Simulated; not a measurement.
{"formula": "Au2AgGe", "space_group": "Fm-3m", "property": "optical response and colour of a metal", "method": {"name": "r²SCAN", "program": "dft", "known_error": "In our tests on 21 metals, its reflectance near 633 nm missed the measured one by 4 percentage points in the median, but by 19 to 28 in copper, TiN and AuAl₂, and in an earlier test by 38 in VN."}, "notes": ["The spectrum is that of independent particles, without local fields or spin–orbit coupling. The free electrons' damping isn't calculated, but taken as 0.1 eV. The transitions between bands are smeared by 0.1 eV, and their lifetimes, which would smooth peaks and dips, are left out.", "A reflectance is a flat surface's at normal incidence, and the colour is that of its mirror reflection in daylight. They and ε are means over polarisations. The film is free-standing and has that mean ε, and the sunlight is AM1.5G. The sphere is far smaller than the wavelength, and a value for a range is a mean over photon energy.", "r²SCAN puts the filled d bands of Au and Ag too high, so any transitions from them begin too low, in a true metal by some tenths of an eV.", "The lowest plasmon is taken as the first energy at which ε₁ rises through zero with an ε₂ under 2, or under 5 if that zero is sharp. The strongest peak of energy loss can lie far higher. Over 8 eV ε₁ often grazes zero, so the plasmon can be many eV wide, and another zero could have counted. Its energy hasn't been tested against measurement."], "values": {"unscreened_plasma_energy_of_free_electrons_eV": 6.02, "lowest_plasmon_eV": 11.57, "interband_onset_eV": null, "reflectance_percent": {"450 nm": 69, "550 nm": 64, "633 nm": 62, "650 nm": 62}, "permittivity_at_633_nm": {"ε1": -1.4, "ε2": 32}, "interband_ε2": {"0.5 eV": 5.5, "0.75 eV": 6.3, "1 eV": 14, "1.25 eV": 29, "1.5 eV": 41, "2 eV": 30, "3 eV": 13, "5 eV": 6.9}, "plasmonic_quality_−ε1/ε2_at_633_nm": 0.05, "colour_CIELAB": {"L*": 84, "a*": -3, "b*": -4, "C*": 5}, "sunlight_absorbed_by_an_opaque_piece_percent": 36, "daylight_through_a_10_nm_film_percent": 12, "absorption_of_a_small_sphere_in_water_um2_per_um3": {"400 to 700 nm": 11, "700 to 1350 nm": 3.8}, "mean_interband_ε2_from_800_to_2500_nm": 19}, "structure": {"cell": {"a": 6.574}, "sites": [["Au", "8c", 0.25, 0.25, 0.25], ["Ag", "4a", 0, 0, 0], ["Ge", "4b", 0.5, 0.5, 0.5]], "relaxed_in": "r²SCAN", "starting_structure": "a calculated one from the Alexandria database"}, "ground_state": {"method": "r²SCAN", "program": "dft", "energy_above_hull_meV_per_atom": 132, "magnetic_order": "none"}, "notes_on_the_results": {"notes": ["The mean ε₁ first rises through zero at 0.94 eV, but with an ε₂ of 16 that is too damped to count as a plasmon. The lowest zero that is sharp, or has little loss, is the plasmon at 11.57 eV.", "Up to 8 eV, the mean ε₂ of the transitions between bands has local peaks of 41 at 1.5 eV, 37 at 2.3 eV and 6.9 at 5.0 eV. It is already over 1 at 0.3 eV, the lowest energy that is looked at, so no onset is given. A clear window, in which it stays under 1 just above the plasmon, is looked for only where the plasmon lies under 5 eV.", "Between 0.5 and 5 eV, a small sphere of it in water absorbs with its most prominent peak at 4.52 eV, where its cross-section for each volume is 90 μm² per μm³ and ε is −3.1 + 5.4i. The sphere's plasmon needs ε₁ near −3.5 and a small ε₂."]}, "run_times": {"this_property": ["r²SCAN single point with independent-particle optics (4 atoms, 1,024 k-points, 58 bands, k·p interpolation between the k-points): 21 s on 4 vCPUs (AMD EPYC)."]}}